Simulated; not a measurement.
{"formula": "AgMnAs2O7", "space_group": "C2", "property": "band gap", "method": {"name": "HSE06, without phonons or spin–orbit coupling", "program": "dft", "known_error": "In our tests on 44 magnetic insulators of 3d metals, HSE06 missed the measured gap, mostly an edge of absorption, by 0.7 eV on average, and was usually too wide."}, "notes": ["Whether the gap is direct is judged in the zone of the magnetic cell, which is twice as large as the crystal's primitive cell and folds its bands.", "HSE06 can hold up moments and open a false gap in a compound that is really a metal, as many with one d electron or a mixed valence are.", "The remaining notes are on the crystal's structure and ground state.", "r²SCAN+U can choose the wrong magnetic order, or give one to a crystal that really has none."], "caution": "The crystal's structure or ground state is in some doubt; see the notes after the results.", "values": {"band_gap_eV": 1.5, "gap_type": "indirect", "least_direct_gap_eV": 1.88, "sizes_of_the_largest_moments_within_atomic_spheres_μB": {"Mn": 3.4}}, "structure": {"cell": {"a": 6.847, "b": 8.619, "c": 4.747, "beta": 98.81}, "sites": [["Ag", "2a", 0, 0, 0], ["Mn", "2a", 0, 0.3879, 0], ["As", "4c", 0.2195, 0.7268, 0.4156], ["O", "2b", 0, 0.8094, 0.5], ["O", "4c", 0.1262, 0.2165, 0.2759], ["O", "4c", 0.1741, 0.5605, 0.2444], ["O", "4c", 0.2203, 0.3755, 0.7938]], "relaxed_in": "r²SCAN+U (U = 1.7 eV on Mn)", "starting_structure": "a calculated one from the Open Quantum Materials Database"}, "ground_state": {"method": "r²SCAN+U", "program": "dft", "energy_above_hull_meV_per_atom": 24, "band_gap_eV": 0.34, "magnetic_order": "antiferromagnetic", "kind_of_order_is_decided_in_this_method": false}, "notes_on_the_results": {"notes": ["The remaining notes are on the crystal's structure and ground state.", "The magnetic order is undecided, since the lowest states are too close to rank with confidence.", "The gap depends on the order: in r²SCAN+U and on the same k-points, another state, with a net moment of 4.0 μB per formula unit, has a gap that is 0.20 eV narrower."]}, "run_times": {"this_property": ["HSE06 single point with band energies (22 atoms, 3×3×3 k-mesh, bands at 9 k-points, spin-polarised): 2.0 min on 16 vCPUs (AMD EPYC)."]}}